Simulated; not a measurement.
{"series": "on β-Si₃N₄(0001) with 6.0 NH₂ and 6.0 NH per nm²: first SiH₂(NHtBu)₂ binds at N–H and loses NHtBu as tBuNH₂; and in this step the radical NH₂ replaces the grafted group's L, which leaves as a radical", "what_changes": "which ligand L reacts", "about": "These values are gathered from the members' own records, and the series may have further members that aren't given here. A pair of members is compared in the methods that have both. The methods disagree on it if two put it in opposite orders, each by more than any stated margin, and it's otherwise too close to tell if one is within that margin. Signs are counted likewise. A percentage is null where the mean size is within the margin. Agreement between methods doesn't show that they're right.", "quantities": [{"quantity": "the reaction energy, in eV", "methods_and_checks": [{"for": ["H"], "about": "Plane-wave PAW DFT on slabs in the DFT code, with no zero-point terms. A learned potential proposed the structures, r²SCAN+rVV10 converged them, and any other method is a single point on those. This sort of step hasn't been checked against measurements. Where 17 of our saddles' energies from the gas were set against experiments, mostly for small molecules on silicon and metals, r²SCAN+rVV10 was off by 0.38 eV on average (70% of their mean size), and too low in 16. On the same structures the error was 0.30 eV (55%) in rev-vdW-DF2, 0.28 eV (51%) in RPBE. RPBE has no dispersion term, so can put a state that dispersion binds, as it does a large adsorbed molecule, far too high. The methods' agreement is therefore also counted without it."}, {"for": ["NHtBu"], "about": "Plane-wave PAW DFT on slabs in the DFT code, with no zero-point terms. A learned potential proposed the structures, r²SCAN+rVV10 converged them, and any other method is a single point on those. This sort of step hasn't been checked against measurements. Where 17 of our saddles' energies from the gas were set against experiments, mostly for small molecules on silicon and metals, r²SCAN+rVV10 was off by 0.38 eV on average (70% of their mean size), and too low in 16. On the same structures the error was 0.30 eV (55%) in rev-vdW-DF2, 0.28 eV (51%) in RPBE. RPBE has no dispersion term, so can put a state that dispersion binds, as it does a large adsorbed molecule, far too high. The methods' agreement is therefore also counted without it. A value “on a cluster” is a hybrid's on the slab, corrected to the named method on a cluster that is cut from it, and so isn't independent of that hybrid's."}], "members": [{"member": "H", "r²SCAN+rVV10": -0.71, "HSE06-D3(BJ)": -0.82, "rev-vdW-DF2": -0.71, "RPBE": -0.37, "ωB97M-V": -0.82}, {"member": "NHtBu", "note": "Its own record lists a doubt.", "r²SCAN+rVV10": -0.27, "CCSD(T) on a cluster": -0.17, "HSE06-D3(BJ)": -0.23, "rev-vdW-DF2": -0.3, "RPBE": -0.62, "ωB97M-V on a cluster": -0.21}], "agreement": {"margin": 0.03, "all methods but RPBE and CCSD(T) on a cluster and ωB97M-V on a cluster": {"on_each_member's_sign": {"agree": 2, "disagree": 0}, "on_each_pair's_order": {"agree": 1, "disagree": 0}}, "all methods": {"on_each_member's_sign": {"agree": 2, "disagree": 0}, "on_each_pair's_order": {"agree": 0, "disagree": 1}}, "HSE06-D3(BJ) against r²SCAN+rVV10": {"on_each_member's_sign": {"agree": 2, "disagree": 0}, "on_each_pair's_order": {"agree": 1, "disagree": 0}, "mean_difference": -0.035, "mean_absolute_difference_as_percent_of_the_mean_size": 15.3, "mean_absolute_difference_in_changes_between_members_as_percent_of_their_mean_size": 34.1}, "rev-vdW-DF2 against r²SCAN+rVV10": {"on_each_member's_sign": {"agree": 2, "disagree": 0}, "on_each_pair's_order": {"agree": 1, "disagree": 0}, "mean_difference": -0.015, "mean_absolute_difference_as_percent_of_the_mean_size": 3.1, "mean_absolute_difference_in_changes_between_members_as_percent_of_their_mean_size": 6.8}, "RPBE against r²SCAN+rVV10": {"on_each_member's_sign": {"agree": 2, "disagree": 0}, "on_each_pair's_order": {"agree": 0, "disagree": 1}, "mean_difference": -0.005, "mean_absolute_difference_as_percent_of_the_mean_size": 70.4, "mean_absolute_difference_in_changes_between_members_as_percent_of_their_mean_size": 156.8}}}]}